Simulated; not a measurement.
{"formula": "NaLi3Ni4F12", "space_group": "Im-3", "property": "refractive index and optical absorption", "method": {"name": "r²SCAN+U by independent particles, moved to HSE06's gap, without excitons, local fields, phonons or spin–orbit coupling", "program": "dft", "known_error": "We have no test on magnets, and in our tests on 54 other crystals with direct gaps over 1.2 eV, it missed the refractive index measured below the gap by 3% on average."}, "notes": ["In a magnet one shift for all transitions is crude, and those within an ion's own shell, which colour many such crystals, are missing.", "The onsets share the error of HSE06's gap. In our tests on 44 magnetic insulators of 3d metals, HSE06 missed the measured gap, mostly an edge of absorption, by 0.7 eV on average, and was usually too wide.", "The remaining notes are on the crystal's structure and ground state.", "In our tests on five chlorides and bromides, the gap in r²SCAN with a U was up to 1.5 eV too narrow. We have tested no fluoride, whose gap may be several eV too narrow.", "r²SCAN+U can choose the wrong magnetic order, or give one to a crystal that really has none."], "structure": {"cell": {"a": 7.488}, "sites": [["Na", "2a", 0, 0, 0], ["Li", "6b", 0, 0.5, 0.5], ["Ni", "8c", 0.25, 0.25, 0.25], ["F", "24g", 0, 0.1767, 0.309]], "relaxed_in": "r²SCAN+U (U = 2.4 eV on Ni)", "starting_structure": "a calculated one from the Alexandria database"}, "values": {"refractive_index_at_long_wavelengths": 1.49, "electronic_permittivity": 2.23, "refractive_index_at_589_nm": 1.5, "abbe_number": 70, "onset_of_direct_absorption_at_1_per_μm_eV": 6.56, "onset_above_band_gap_eV": 0.2, "onset_of_direct_absorption_at_10_per_μm_eV": 6.65, "direct_absorption_at_589_nm_per_μm": 0, "efficiency_of_an_ideal_solar_cell_0.5_μm_thick_by_direct_absorption_percent": 0.0}, "ground_state": {"method": "r²SCAN+U", "program": "dft", "energy_above_hull_meV_per_atom": 28, "magnetic_order": "antiferromagnetic"}, "notes_on_the_results": {"notes": ["Every transition is moved up by 1.16 eV, which makes the least direct gap 6.36 eV, as in HSE06. That is also its band gap.", "The transition across r²SCAN+U's least direct gap is forbidden or nearly so: its Kane energy 2|p|²/m is under 0.01 eV. The first transition at that point whose mean Kane energy is 1 eV or more lies 2.07 eV higher.", "Up to 13 eV, the mean ε₂, smoothed by 0.1 eV, has 5 peaks, of which the lowest in energy and the most prominent are 1.4 at 7.1 eV, 0.80 at 7.6 eV, 1.4 at 10.2 eV and 1.4 at 11.5 eV."]}, "run_times": {"this_property": ["HSE06 single point with band energies (40 atoms, 3×3×3 k-mesh, bands at 3 k-points, spin-polarised): 57 s on 32 vCPUs (Intel Xeon).", "r²SCAN+U single point with independent-particle optics (40 atoms, 5×5×5 k-mesh, 314 bands, k·p interpolation between the k-points, spin-polarised): 85 s on 16 vCPUs (Intel Xeon).", "r²SCAN+U single point with independent-particle optics (40 atoms, 5×5×5 k-mesh, 1 k-point for the optics, 107 empty bands, spin-polarised): 41 s on 16 vCPUs (Intel Xeon).", "Together these used 64 vCPU-minutes."]}}